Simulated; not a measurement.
{"formula": "MoPd12Al3", "space_group": "P4/mmm", "property": "Bader charges", "method": {"name": "r²SCAN, with Bader's analysis of the density", "program": "our DFT code", "known_error": "In our tests on over 100 crystals, our DFT code's and VASP's mean charges of an element differed by 0.01 e in the median, and by about 0.3 e at most, in perchlorates, where our DFT code's match a calculation with all the electrons."}, "notes": ["Sites are numbered by element in the order of the structure's list, and are given only where an element's atoms differ by 0.05 e or more.", "A Bader charge is not an oxidation state: in a salt it's usually smaller, and in an alloy it also counts how the atoms share the space.", "Our own script averages the atoms' charges, and gives any maximum of the density on a bond between two like atoms of a non-metal or metalloid to those atoms.", "Electrons between the atoms, as in an electride, count as an atom's unless the density has a maximum there."], "caution": "The crystal's structure or ground state is in some doubt; see the notes after the results.", "structure": {"cell": {"a": 3.877, "c": 15.552}, "sites": [["Mo", "1a", 0, 0, 0], ["Pd", "1c", 0.5, 0.5, 0], ["Pd", "1d", 0.5, 0.5, 0.5], ["Pd", "2h", 0.5, 0.5, 0.2489], ["Pd", "4i", 0, 0.5, 0.1234], ["Pd", "4i", 0, 0.5, 0.3754], ["Al", "1b", 0, 0, 0.5], ["Al", "2g", 0, 0, 0.2589]], "relaxed_in": "r²SCAN", "starting_structure": "a calculated one from the Alexandria database"}, "values": {"mean_charges_e": {"Mo": 1.07, "Pd": -0.52, "Al": 1.7}, "charges_of_unlike_sites_e": {"Pd1": -0.31, "Pd2": -0.59, "Pd3": -0.6, "Pd4": -0.37, "Pd5": -0.65}, "mean_basin_volumes_Å3": {"Mo": 13.2, "Pd": 16.5, "Al": 7.5}}, "ground_state": {"method": "r²SCAN", "program": "our DFT code", "energy_above_hull_meV_per_atom": 34, "magnetic_order": "ferromagnetic", "kind_of_order_is_decided_in_this_method": false}, "notes_on_the_results": {"notes": ["The remaining notes are on the crystal's structure and ground state.", "The magnetic order is undecided, since the lowest states are too close to rank with confidence. DFT often gives a metal weak moments that the real one lacks, so this one's may not be real."]}, "run_times": {"this_property": ["Our DFT code, r²SCAN single point with Bader charges (16 atoms, 1,152 k-points, spin-polarised): 2.1 min on 16 vCPUs (AMD EPYC)."]}}